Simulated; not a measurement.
{"formula": "C6H10Br2Cl2CuN8", "space_group": "P2_1/c", "property": "effective masses", "method": {"name": "r²SCAN+rVV10 without spin–orbit coupling or phonons, as the bare bands' conductivity masses, averaged over each edge's carriers at 300 K", "program": "The DFT code and BoltzTraP2 26.3.1"}, "notes": ["The layers lie in the bc plane.", "A carrier's mass is the harmonic mean over directions.", "The distance to the next band is the least at one k-point, among the states within 0.1 eV of the edge.", "A density-of-states mass is that of one band with both spins which would hold as many carriers.", "The moments are held in their order, which a real crystal may have lost at 300 K. Another order, even of nearly the same energy, can halve or double a heavy mass.", "Values are capped at 50 mₑ. A heavier mass is only rough, and the interpolation's noise can make it far too light.", "Coordinates of k are in the reciprocal axes of the conventional cell.", "The remaining notes are on the crystal's structure and ground state.", "Without a U, the gap in r²SCAN+rVV10 of a compound with moments on an open d shell can be several times too narrow.", "r²SCAN+rVV10 can choose the wrong magnetic order, or give one to a crystal that really has none."], "caution": "Some of these results are doubtful; see the notes after them.", "structure": {"cell": {"a": 13.02, "b": 6.895, "c": 7.462, "beta": 92.05}, "sites": [["Cu", "2a", 0, 0, 0], ["C", "4e", 0.1481, 0.1738, 0.5217], ["C", "4e", 0.3086, 0.5313, 0.0265], ["C", "4e", 0.3676, 0.5767, 0.86], ["N", "4e", 0.1299, 0.1411, 0.9882], ["N", "4e", 0.2198, 0.0589, 0.9433], ["N", "4e", 0.2478, 0.1441, 0.4982], ["N", "4e", 0.2912, 0.1875, 0.9488], ["H", "4e", 0.0942, 0.065, 0.5629], ["H", "4e", 0.2547, 0.6468, 0.0567], ["H", "4e", 0.3167, 0.6261, 0.7505], ["H", "4e", 0.361, 0.5066, 0.1418], ["H", "4e", 0.4127, 0.047, 0.318], ["Br", "4e", 0.078, 0.7077, 0.7383], ["Cl", "4e", 0.4565, 0.7324, 0.4149]], "relaxed_in": "r²SCAN+rVV10", "starting_structure": "a measured one from the Crystallography Open Database"}, "values": {"electron_mass_mₑ": 5.8, "electron_masses_by_direction_mₑ": {"along c": 3.0, "along b": 5.4, "normal to the bc plane": "over 50"}, "electron_mass_within_layers_mₑ": 3.9, "electron_density_of_states_mass_mₑ": 8.9, "effective_density_of_conduction_states_at_300_K_per_cm3": 6.6e+20, "conduction_bottom_at": "near k = (0.25, 0, −0.4)", "distance_to_the_next_conduction_band_of_its_spin_eV": 0.0, "distance_to_the_conduction_bottom_of_the_other_spin_eV": 2.09, "hole_mass_mₑ": 1.5, "hole_masses_by_direction_mₑ": {"along c": 0.66, "along b": 2.1, "normal to the bc plane": "over 50"}, "hole_mass_within_layers_mₑ": 1.0, "hole_density_of_states_mass_mₑ": 1.5, "effective_density_of_valence_states_at_300_K_per_cm3": 4.5e+19, "valence_top_at": "Γ", "distance_to_the_next_valence_band_of_its_spin_eV": 0.32, "distance_to_the_valence_top_of_the_other_spin_eV": 0.44}, "ground_state": {"method": "r²SCAN+rVV10", "program": "dft", "energy_above_hull_meV_per_atom": 336, "magnetic_order": "ferromagnetic", "kind_of_order_is_decided_in_this_method": false}, "notes_on_the_results": {"notes": ["Electrons, whose edge lies at a point near k = (0.25, 0, −0.4): 3.01 mₑ along c, 5.42 along b and 2600 normal to the bc plane, with a harmonic mean of 5.79. Within the layers the mass runs from 3.01 mₑ along c to 5.42 along b, with a harmonic mean of 3.87. Their density-of-states mass, that of one band with both spins which would hold as many carriers as all their valleys do, is 8.86 mₑ. At the edge's own wavevector, the next band of its spin lies 0.04 eV higher. Among the states within 0.1 eV of the edge, that vertical distance falls to zero. The other spin's edge lies about 2.09 eV higher.", "Holes, whose edge lies at Γ: 0.66 mₑ along c, 2.10 along b and 74000 normal to the bc plane, with a harmonic mean of 1.51. Within the layers the mass runs from 0.66 mₑ along c to 2.10 along b, with a harmonic mean of 1.00. Their density-of-states mass, that of one band with both spins which would hold as many carriers as all their valleys do, is 1.48 mₑ. At the edge's own wavevector, the next band of its spin lies 0.41 eV lower. Among the states within 0.1 eV of the edge, that vertical distance falls to about 0.32 eV. The other spin's edge lies about 0.44 eV lower.", "HSE06 puts the conduction bottom near k = (0.33, 0, −0.33), so the electrons' masses may differ from these.", "HSE06 puts the valence top at zone-boundary point k = (0.5, 0, 0), so the holes' masses may differ from these.", "The gap of these bands, 0.99 eV, is well under HSE06's, 2.48, but HSE06 can overstate the gaps of such compounds, so either may be the nearer.", "The remaining notes are on the crystal's structure and ground state.", "The magnetic order is undecided, since the lowest states are too close to rank with confidence."], "on_the_method": {"known_error": "We have no test on magnets or on bands as narrow as its electrons', whose masses depend strongly on the functional, and whose real carriers often hop as small polarons."}}, "run_times": {"this_property": ["r²SCAN+rVV10 single point with band energies, 6 runs (58 atoms, 60 k-points, spin-polarised): from 29 s (bands at 2 k-points) to 2.3 min (bands at 320 k-points) on 16 vCPUs (AMD EPYC), summing to 8.1 min.", "BoltzTraP2, band interpolation and Boltzmann transport (58 atoms, 6 bands, 465 irreducible k-points): 4 s on 4 vCPUs (AMD EPYC).", "Together these used 2.2 vCPU-hours."]}}